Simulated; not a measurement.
{"formula": "Nd4Ni3O8", "space_group": "I4/mmm", "property": "band gap and magnetic moments under pressure", "method": {"name": "r²SCAN+U (U = 2.4 eV on Ni), from cells of slightly less and more volume with the shape and atoms relaxed, at 0 K", "program": "our DFT code", "known_error": "In our tests of r²SCAN on nine mostly stiff crystals without moments, the gap's dE/d ln V was on average 1.0 eV from the measured one and its dE/dP 7 meV per GPa, though a soft crystal's error per GPa can be many times that, and those tests say nothing of a magnet's slopes; none of those tests used our PAW files with 4f in the core."}, "notes": ["With 4f held in the core, the band edges are those of the other electrons, and the real crystal may have a 4f level between them.", "The remaining notes are on the crystal's structure and ground state.", "Nd is calculated as trivalent, with its 4f electrons held in the core, so their moment and levels are left out. Its PAW file is pslibrary's, regenerated with an added f projector that was set by agreement with VASP.", "In our tests on oxides, the gap in r²SCAN with a U missed measured ones by 0.5 eV on average, and was about as often too wide as too narrow.", "r²SCAN+U can choose the wrong magnetic order, or give one to a crystal that really has none."], "caution": "Some of these results are doubtful; see the notes after them.", "values": {"gap_slope_with_pressure_meV_per_GPa": 5.6, "gap_slope_with_log_volume_eV": -0.83, "least_direct_gap_slope_with_log_volume_eV": -1.31, "log_moment_slope_with_log_volume": 0.2, "hydrostatic_bulk_modulus_GPa": 149}, "structure": {"cell": {"a": 3.981, "c": 25.025}, "sites": [["Nd", "4e", 0, 0, 0.2987], ["Nd", "4e", 0, 0, 0.4337], ["Ni", "2a", 0, 0, 0], ["Ni", "4e", 0, 0, 0.1192], ["O", "4c", 0, 0.5, 0], ["O", "4d", 0, 0.5, 0.25], ["O", "8g", 0, 0.5, 0.1255]], "relaxed_in": "r²SCAN+U (U = 2.4 eV on Ni)", "starting_structure": "a measured one from the Crystallography Open Database"}, "ground_state": {"method": "r²SCAN+U", "program": "our DFT code", "energy_above_hull_meV_per_atom": 134, "band_gap_eV": 1.0, "magnetic_order_without_4f_moments": "antiferromagnetic"}, "notes_on_the_results": {"notes": ["With 2% less and more volume (steps of 0.02 in ln V), and the shape and atoms relaxed, in the same magnetic order, the pressure changes by +3.11 and −2.84 GPa, which is a bulk modulus of 149 GPa. Each 1% of volume changes a by 0.27% and c by 0.46%.", "The r²SCAN+U gap changes by +17 meV when squeezed and by −16 meV when stretched, so dE/d ln V is −0.83 eV and dE/dP is 5.6 meV per GPa.", "The least direct gap changes by +27 meV when squeezed and by −26 meV when stretched, so its dE/d ln V is −1.31 eV and its dE/dP is 8.8 meV per GPa.", "The integral of the spin density's size, which is 0.31 μB per atom, changes by −0.42% when squeezed and by +0.38% when stretched, so d ln m/d ln V is 0.20.", "A slope of under 1 eV in the volume is within the method's error, so even its sign is unsure.", "The remaining notes are on the crystal's structure and ground state.", "The lowest calculated mixture of competing phases rests on the fitted energy of Ni, with which that metal's compounds are usually off by 0.1 eV for each of its atoms, and seldom by over 0.3. Alloys and other metal-rich compounds of Ni are left out in r²SCAN+U, and one of them might lower the mixture."]}, "run_times": {"this_property": ["Our DFT code, r²SCAN+U relaxation in a fixed cell, 6 runs (30 atoms, 100 k-points, spin-polarised): from 43 s (2 steps) to 95 s (5 steps) on 16 vCPUs (AMD EPYC), summing to 7.5 min.", "Our DFT code, r²SCAN+U single point with band energies, 3 runs (30 atoms, 100 k-points, spin-polarised): from 40 s (bands at 31 k-points) to 59 s (bands at 27 k-points) on 16 vCPUs (AMD EPYC), summing to 2.3 min.", "Together these used 2.6 vCPU-hours."]}}